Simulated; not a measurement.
{"formula": "In2Te3", "space_group": "I4_1md", "property": "point defect", "of": {"defect": "In vacancy"}, "method": {"name": "HSE06 supercell at one k-point, with the atoms held where r²SCAN+rVV10 left them after a search in PBEsol, and corrected for its size", "program": "VASP 6.6.1, with our DFT code for the band gap and the permittivities, and pydefect 0.10.1 for the correction"}, "notes": ["Charges from +1 to −3 were calculated, in a supercell of 50 atoms whose images lie 12.4 Å apart. There, at one mean-value k-point, away from Γ, VASP relaxed 31 defect structures with PBEsol, and then, with r²SCAN+rVV10, the best at each charge that the defect held. A relaxation stops, often at its first step in the second functional, once it is predicted to gain under 4 meV more in the first or 8 meV in the second, and that gain is counted. One that runs out of steps may have up to 50 meV left. The size correction (after Kumagai and Oba) uses a static permittivity of 8.1 to 9.8 by axis.", "Only the nearest neighbours are listed, so longer bonds may be left out.", "The remaining notes are on the crystal's structure and ground state.", "The gap in r²SCAN+rVV10 is typically 20 to 30% too narrow, by our tests.", "With spin–orbit coupling a gap in r²SCAN+rVV10 is usually too narrow, so it needn't be nearer the real one than the gap without."], "caution": "Some of these results are doubtful; see the notes after them.", "values": {"host_band_gap_eV": 1.92, "stable_charges": [1, -1, -3], "further_charges_may_be_stable": true, "transition_levels": [{"charges": "+1/-1", "above_valence_band_eV": 0.84, "below_conduction_band_eV": 1.07}, {"charges": "-1/-3", "above_valence_band_eV": 1.47, "below_conduction_band_eV": 0.45}]}, "structure": {"cell": {"a": 8.071, "c": 12.424}, "sites": [["In", "8b", 0, 0.2342, 0], ["Te", "4a", 0, 0, 0.6119], ["Te", "8b", 0, 0.2385, 0.2251]], "relaxed_in": "r²SCAN+rVV10", "starting_structure": "a calculated one from the Alexandria database"}, "ground_state": {"method": "r²SCAN+rVV10", "program": "our DFT code", "energy_above_hull_meV_per_atom": 39, "magnetic_order": "none"}, "notes_on_the_results": {"notes": ["VASP then ran HSE06 on six of the defect's structures and on the perfect cell, with the atoms held. Those are the states that were stable in r²SCAN or might become so, and the hybrid hasn't tested any other charge. The valence-band top is the perfect cell's highest level, moved by r²SCAN's step from its k-point to the true top, and the gap of 1.9 eV is HSE06's by our DFT code. These values leave out spin–orbit coupling, which narrows the ground state's gap by 0.21 eV.", "As the Fermi level rises through the gap, the defect's charge goes from +1 to −1, then −3. (+1/−1) lies 0.84 eV above the valence-band top and 1.07 eV below the conduction-band bottom. It takes more than one electron at once, but there the charge 0 lies 0.08 eV higher, so near that a negative U isn't shown. (−1/−3) lies 1.47 eV above the valence-band top and 0.45 eV below the conduction-band bottom. It takes more than one electron at once (negative U), and there the charge −2 lies 0.34 eV higher.", "Counting from the valence-band top, the study from r²SCAN+rVV10's energies, in the same gap, has (+1/−1) at 0.73 eV; (−1/−3) at 1.35 eV.", "At a charge of −3, one In atom nearby moves 1.4 Å towards the site, and then has 4 Te at 2.77 to 2.87 Å. At a charge of −1, one Te atom nearby moves 1.2 Å towards the site, and then has 1 Te at 2.78 Å and 1 In at 2.79 Å, while one other Te atom moves 1.0 Å towards the site. At a charge of +1, one Te atom nearby moves 1.2 Å towards the site, and then has 1 Te at 2.77 Å and 1 In at 2.78 Å, while 3 other Te atoms move 0.8 to 1.0 Å, and 4 atoms have between them formed 2 Te–Te bonds of 2.77 to 2.81 Å.", "At a charge of +1 and −1 at least one starting structure didn't settle, or rearranged the whole cell, and is left out. At a charge of −1 or above, the vacancy's holes can bond the anions around it in many ways. So further starting structures brought those anions together, or moved one towards the empty site. The most promising new structures, if any, were also relaxed in r²SCAN+rVV10, and count where it finds them clearly lower. A still lower one isn't ruled out.", "The remaining notes are on the crystal's structure and ground state.", "The crystal lies 39 meV per atom above another structure of this formula, one from our own calculations in space group Cc."], "on_the_method": {"known_error": "This sort of defect wasn't checked systematically, but donors' levels deeper than 0.1 eV were 0.3 eV from measured ones on average, and anion vacancies' 0.5 eV."}}, "run_times": {"this_property": ["Our DFT code, r²SCAN single point, 2 runs (10 atoms): 11 s (3×3×3 k-mesh) and 19 s (5×5×5 k-mesh) on 4 vCPUs (AMD EPYC).", "Our DFT code, r²SCAN single point with band energies, 2 runs (10 atoms, 3×3×3 k-mesh): 14 s (bands at 8 k-points) and 30 s (bands at 37 k-points) on 4 vCPUs (AMD EPYC).", "Our DFT code, HSE06 single point with band energies (10 atoms, 3×3×3 k-mesh, bands at 1 k-point): 50 s on 16 vCPUs (AMD EPYC).", "Our DFT code, r²SCAN single point with band energies (10 atoms, 75 k-points, bands at 4 k-points): 13 s on 4 vCPUs (AMD EPYC).", "Our DFT code, r²SCAN DFPT Γ-point phonons, permittivity and Born charges with their ground state (10 atoms, 75 k-points, further k-points of its own for the field's response): 72 s on 16 vCPUs (AMD EPYC).", "pydefect, finite-size charge corrections, 44 runs: 2 to 4 s each on 4 vCPUs, summing to 1.9 min.", "Its runs, timed or not, include those on the perfect crystal, and the semilocal search for the defect's structures."]}}